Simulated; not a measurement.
{"formula": "BaTeO3", "space_group": "P2_1/m", "property": "infrared spectrum", "method": {"name": "r²SCAN, from the harmonic vibrations at Γ and the Born charges", "program": "dft", "known_error": "In our tests of r²SCAN on 200 measured infrared and Raman lines of 41 crystals, half of the frequencies were within 1.6% and nine in ten within 7%, soft ones worst, but no intensity was compared with a measurement."}, "notes": ["By symmetry, the optical modes are 9Ag + 6Bg, seen in Raman spectra alone; and 5Au + 7Bu, seen in infrared spectra alone.", "The lines are at their harmonic, transverse frequencies. Stability away from Γ wasn't calculated. Intensities are areas, averaged over directions and for a mole of the formula as it's written. A relative one has the largest as 100, and is null where symmetry forbids the line. Brackets give the direction of the field that is absorbed. Only the main shares of the kinetic energy are given. A line with no motion named may still stretch bonds.", "The values leave out spin–orbit coupling.", "The remaining notes are on the crystal's structure and ground state.", "The gap in r²SCAN is typically 20 to 30% too narrow, by our tests."], "structure": {"cell": {"a": 4.638, "b": 5.937, "c": 7.102, "beta": 106.33}, "sites": [["Ba", "2e", 0.1608, 0.25, 0.3107], ["Te", "2e", 0.4292, 0.25, 0.8505], ["O", "2e", 0.8453, 0.25, 0.8872], ["O", "4f", 0.3223, 0.0123, 0.672]], "relaxed_in": "r²SCAN", "starting_structure": "a measured one from the Crystallography Open Database"}, "values": {"infrared_active_lines": 12, "strongest_line_cm-1": 651, "its_intensity_km_per_mol": 844, "total_intensity_km_per_mol": 2601, "highest_polar_longitudinal_frequency_cm-1": 763, "lines": [{"frequency_cm-1": 56, "symmetry": "Au (∥ b)", "relative_intensity": 8, "raman_active": false, "kinetic_energy": "O 49%, Ba 35%, Te 16%"}, {"frequency_cm-1": 60, "symmetry": "Ag", "relative_intensity": null, "raman_active": true, "kinetic_energy": "Te 60%, Ba 25%, O 15%", "motion": "shifts TeO₃ groups"}, {"frequency_cm-1": 66, "symmetry": "Bg", "relative_intensity": null, "raman_active": true, "kinetic_energy": "Ba 55%, Te 39%"}, {"frequency_cm-1": 82, "symmetry": "Ag", "relative_intensity": null, "raman_active": true, "kinetic_energy": "Ba 63%, Te 31%"}, {"frequency_cm-1": 89, "symmetry": "Bg", "relative_intensity": null, "raman_active": true, "kinetic_energy": "Te 39%, Ba 34%, O 28%"}, {"frequency_cm-1": 97, "symmetry": "Ag", "relative_intensity": null, "raman_active": true, "kinetic_energy": "Ba 71%, Te 20%"}, {"frequency_cm-1": 103, "symmetry": "Bu (⊥ b)", "relative_intensity": 10, "raman_active": false, "kinetic_energy": "Ba 51%, Te 31%, O 18%"}, {"frequency_cm-1": 114, "symmetry": "Bu (⊥ b)", "relative_intensity": 11, "raman_active": false, "kinetic_energy": "Ba 56%, Te 34%"}, {"frequency_cm-1": 115, "symmetry": "Ag", "relative_intensity": null, "raman_active": true, "kinetic_energy": "Te 46%, Ba 37%, O 17%", "motion": "shifts TeO₃ groups"}, {"frequency_cm-1": 141, "symmetry": "Au (∥ b)", "relative_intensity": 0, "raman_active": false, "kinetic_energy": "O 60%, Te 23%, Ba 18%", "motion": "turns TeO₃ groups"}, {"frequency_cm-1": 161, "symmetry": "Bg", "relative_intensity": null, "raman_active": true, "kinetic_energy": "O 94%", "motion": "turns TeO₃ groups"}, {"frequency_cm-1": 165, "symmetry": "Au (∥ b)", "relative_intensity": 16, "raman_active": false, "kinetic_energy": "O 95%", "motion": "turns TeO₃ groups"}, {"frequency_cm-1": 182, "symmetry": "Ag", "relative_intensity": null, "raman_active": true, "kinetic_energy": "O 91%", "motion": "turns TeO₃ groups"}, {"frequency_cm-1": 186, "symmetry": "Bg", "relative_intensity": null, "raman_active": true, "kinetic_energy": "O 89%", "motion": "turns TeO₃ groups"}, {"frequency_cm-1": 196, "symmetry": "Bu (⊥ b)", "relative_intensity": 8, "raman_active": false, "kinetic_energy": "O 86%", "motion": "turns TeO₃ groups"}, {"frequency_cm-1": 299, "symmetry": "Au (∥ b)", "relative_intensity": 4, "raman_active": false, "kinetic_energy": "O 94%", "motion": "bends TeO₃ groups"}, {"frequency_cm-1": 312, "symmetry": "Bg", "relative_intensity": null, "raman_active": true, "kinetic_energy": "O 95%", "motion": "bends TeO₃ groups"}, {"frequency_cm-1": 321, "symmetry": "Ag", "relative_intensity": null, "raman_active": true, "kinetic_energy": "O 93%", "motion": "bends TeO₃ groups"}, {"frequency_cm-1": 329, "symmetry": "Bu (⊥ b)", "relative_intensity": 27, "raman_active": false, "kinetic_energy": "O 88%", "motion": "bends TeO₃ groups"}, {"frequency_cm-1": 350, "symmetry": "Bu (⊥ b)", "relative_intensity": 30, "raman_active": false, "kinetic_energy": "O 86%", "motion": "bends TeO₃ groups"}, {"frequency_cm-1": 366, "symmetry": "Ag", "relative_intensity": null, "raman_active": true, "kinetic_energy": "O 88%", "motion": "bends TeO₃ groups"}, {"frequency_cm-1": 651, "symmetry": "Bu (⊥ b)", "relative_intensity": 100, "raman_active": false, "kinetic_energy": "O 88%", "motion": "stretches Te–O antisymmetrically"}, {"frequency_cm-1": 661, "symmetry": "Ag", "relative_intensity": null, "raman_active": true, "kinetic_energy": "O 89%", "motion": "stretches Te–O antisymmetrically"}, {"frequency_cm-1": 672, "symmetry": "Au (∥ b)", "relative_intensity": 72, "raman_active": false, "kinetic_energy": "O 87%", "motion": "stretches Te–O antisymmetrically"}, {"frequency_cm-1": 693, "symmetry": "Bg", "relative_intensity": null, "raman_active": true, "kinetic_energy": "O 87%", "motion": "stretches Te–O antisymmetrically"}, {"frequency_cm-1": 735, "symmetry": "Bu (⊥ b)", "relative_intensity": 22, "raman_active": false, "kinetic_energy": "O 92%", "motion": "stretches Te–O"}, {"frequency_cm-1": 748, "symmetry": "Ag", "relative_intensity": null, "raman_active": true, "kinetic_energy": "O 91%", "motion": "stretches Te–O"}]}, "ground_state": {"method": "r²SCAN", "program": "dft", "energy_above_hull_meV_per_atom": 0, "magnetic_order": "none"}, "notes_on_the_results": {"notes": ["The Born charges, as means over directions and each element's atoms, are 2.76 for Ba, 2.87 for Te and −1.87 for O."]}, "run_times": {"this_property": ["r²SCAN DFPT Γ-point phonons, permittivity and Born charges with their ground state (10 atoms, 48 k-points, further k-points of its own for the field's response): 4.5 min on 4 vCPUs (AMD EPYC 7R43).", "r²SCAN DFPT Γ-point phonons with their ground state (10 atoms, 200 k-points): 18 s on 16 vCPUs (AMD EPYC 9R45).", "Together these used 23 vCPU-minutes."]}}